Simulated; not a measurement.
{"formula": "C16H14N4O", "space_group": "P2_1", "property": "Bader charges", "method": {"name": "r²SCAN+rVV10, with Bader's analysis of an all-electron density by linearised augmented plane waves (LAPW), on the structure that was relaxed by PAW", "program": "dft", "known_error": "We give no figure for the error by LAPW, which is used since the crystal has a C–C bond under 1.3 Å. How the electrons of a short C–C bond, triple or double, are divided between its two carbons is sensitive to the method and the basis, so those carbons' own charges are less sure than an element's mean."}, "notes": ["Sites are numbered by element in the order of the structure's list, and are given only where an element's atoms differ by 0.05 e or more.", "A Bader charge is not an oxidation state: in a salt it's usually smaller, and in an alloy it also counts how the atoms share the space.", "Our own script averages the atoms' charges, and gives any maximum of the density on a bond between two like atoms of a non-metal or metalloid to those atoms.", "The remaining notes are on the crystal's structure and ground state.", "In a crystal of molecules, the gap in r²SCAN+rVV10 was typically 35 to 45% narrower than by G₀W₀ in our tests."], "values": {"mean_charges_e": {"C": 0.2, "H": 0.08, "O": -1.13, "N": -0.79}, "charges_of_unlike_sites_e": {"C1": 0.42, "C2": 0.53, "C3": -0.03, "C4": -0.02, "C5": 0.75, "C6": 0.55, "C7": -0.01, "C8": 0.51, "C9": -0.02, "C10": -0.4, "C11": 0.51, "C12": 0.41, "C13": 0.0, "C14": -0.01, "C15": -0.02, "C16": 0.01, "H1": 0.11, "H2": 0.08, "H3": 0.04, "H4": 0.07, "H5": 0.05, "H6": 0.11, "H7": 0.04, "H8": 0.06, "H9": 0.08, "H10": 0.1, "H11": 0.05, "H12": 0.05, "H13": 0.05, "H14": 0.24, "N1": -0.85, "N2": -0.74, "N3": -0.85, "N4": -0.74}, "mean_basin_volumes_Å3": {"C": 11.1, "H": 6.2, "O": 14.4, "N": 12.1}}, "structure": {"cell": {"a": 9.132, "b": 7.475, "c": 9.751, "beta": 95.36}, "sites": [["C", "2a", 0.0458, 0, 0.4648], ["C", "2a", 0.0771, 0.1585, 0.8802], ["C", "2a", 0.1048, 0.0922, 0.3609], ["C", "2a", 0.1132, 0.2665, 0.9949], ["C", "2a", 0.1369, 0.929, 0.7085], ["C", "2a", 0.1743, 0.7461, 0.132], ["C", "2a", 0.1825, 0.0424, 0.8331], ["C", "2a", 0.2342, 0.1702, 0.4241], ["C", "2a", 0.2546, 0.2587, 0.0618], ["C", "2a", 0.3107, 0.7087, 0.2144], ["C", "2a", 0.3125, 0.5135, 0.7573], ["C", "2a", 0.3172, 0.7263, 0.6012], ["C", "2a", 0.3215, 0.034, 0.9033], ["C", "2a", 0.3588, 0.1422, 0.0174], ["C", "2a", 0.3744, 0.56, 0.6357], ["C", "2a", 0.4266, 0.6776, 0.2793], ["H", "2a", 0.0529, 0.4204, 0.5342], ["H", "2a", 0.0238, 0.8839, 0.7132], ["H", "2a", 0.0331, 0.3574, 0.0312], ["H", "2a", 0.0584, 0.1025, 0.2555], ["H", "2a", 0.1536, 0.8905, 0.1295], ["H", "2a", 0.1799, 0.6995, 0.0258], ["H", "2a", 0.2828, 0.3465, 0.1489], ["H", "2a", 0.3131, 0.2549, 0.3794], ["H", "2a", 0.3285, 0.3932, 0.8181], ["H", "2a", 0.3304, 0.8121, 0.5145], ["H", "2a", 0.4017, 0.9416, 0.8686], ["H", "2a", 0.4498, 0.4838, 0.5805], ["H", "2a", 0.4683, 0.1348, 0.0705], ["H", "2a", 0.4679, 0.1538, 0.665], ["O", "2a", 0.0571, 0.6549, 0.1926], ["N", "2a", 0.1376, 0.0269, 0.5806], ["N", "2a", 0.2233, 0.6415, 0.7961], ["N", "2a", 0.2285, 0.7701, 0.6999], ["N", "2a", 0.2546, 0.1294, 0.5572]], "relaxed_in": "r²SCAN+rVV10", "starting_structure": "a measured one from the Crystallography Open Database"}, "ground_state": {"method": "r²SCAN+rVV10", "program": "dft", "energy_above_hull_meV_per_atom": 327, "magnetic_order": "none"}, "run_times": {"this_property": ["r²SCAN+rVV10 all-electron LAPW single point with Bader charges (70 atoms, 75 k-points): 15 min on 16 vCPUs (Intel Xeon)."]}}